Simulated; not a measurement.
{"formula": "Na2BeB2O5", "space_group": "C2/c", "property": "doping limits", "method": {"name": "r²SCAN supercells of the charged native defects, at one k-point, corrected for their size, and set against HSE06's band edges", "program": "VASP 6.6.1, with our DFT code for the band edges and the permittivity, and pydefect 0.10.1 for the correction", "known_error": "Where two crystals' limits differed by 0.75 eV or more, the one with the lower value had reached the higher measured carrier density in 26 of 26 p-type pairs, mostly against three oxides, and 36 of 47 n-type ones, and in wide gaps the limits can be too hopeful by 0.7 eV or more."}, "notes": ["The limits are from vacancies of Na, Be, B and O; the vacancy of a whole B₂O₅ ion; interstitial Na, Be, B and O; the antisites O on Na, O on Be, O on B, Na on O, Be on O, Be on Na, B on O, B on Be, Na on Be and Be on B. Net charges are in brackets, with any spin. With its electrons paired, each is taken at its usual charges, or, if it has none, at growing charges of both signs, up to one that is too great for it, and beyond 4 only as far as its ions' full charges lead. Unpaired electrons are tried where one of those states has a level for them. A listed state needn't be the defect's stable one anywhere in the gap, and at a high charge may include carriers that the host traps beside it. No molecular ion was calculated as an interstitial. The supercell has 80 atoms, and its images lie 9.7 Å apart. There, at one mean-value k-point, away from Γ, VASP relaxed 146 defect structures with PBEsol, and then, with r²SCAN, each defect's best at each charge that it held. A relaxation stops, often at its first step in the second functional, once it is predicted to gain under 4 meV more in the first or 8 meV in the second, and that gain is counted. One that runs out of steps may have up to 50 meV left. The size correction (after Kumagai and Oba) uses a static permittivity of 4.6 to 6.1 by axis.", "A limit is the Fermi level at which the first of these native defects costs nothing, and says nothing of whether a dopant dissolves or is shallow.", "The remaining notes are on the crystal's structure and ground state.", "The gap in r²SCAN is typically 20 to 30% too narrow, by our tests."], "caution": "Some of these results are doubtful; see the notes after them.", "values": {"host_band_gap_eV": 6.76, "p_type_limit_above_valence_band_eV": null, "n_type_limit_below_conduction_band_eV": 0.61, "growth_for_these_limits": "the best for each doping", "are_only_lower_bounds": true}, "structure": {"cell": {"a": 5.782, "b": 8.143, "c": 8.868, "beta": 100.28}, "sites": [["Na", "8f", 0.0148, 0.1948, 0.0749], ["Be", "4e", 0, 0.7904, 0.25], ["B", "8f", 0.1652, 0.4928, 0.6768], ["O", "4e", 0, 0.4267, 0.25], ["O", "8f", 0.1559, 0.3277, 0.6588], ["O", "8f", 0.1697, 0.0888, 0.8722]], "relaxed_in": "r²SCAN", "starting_structure": "a measured one from the Crystallography Open Database"}, "ground_state": {"method": "r²SCAN", "program": "our DFT code", "energy_above_hull_meV_per_atom": 0, "magnetic_order": "none"}, "notes_on_the_results": {"notes": ["Aligned by the mean electrostatic potential, HSE06's valence-band top lies 0.84 eV below r²SCAN's, and its conduction-band bottom 0.29 eV above r²SCAN's, whose gap is 5.63 eV with the supercell's settings. The chemical potentials are bounded by the crystal's competing phases, calculated in our DFT code with r²SCAN at 0 K, and by O₂ at 1000 K and 1 bar, with free energies from CODATA and the NIST-JANAF tables. Any lower form of its own formula is ignored.", "p-type limit: not settled, since the whole cell rearranged around B on O (5+), which might pin first. The structures that did settle put it at 1.51 eV or more, counted from the valence-band top into the gap. With the Fermi level at that value, B on Be (+) costs nothing. This is with chemical potentials, counted from the elements at 0 K, of −2.08 eV for Na, −4.86 eV for Be, −5.53 eV for B and −1.10 eV for O, in equilibrium with O₂ gas at 1000 K and 1 bar, solid BeO from the Materials Project and solid Na₄B₂O₅ from the Materials Project.", "In that growth, with the Fermi level at the valence-band top, the formation energies, in the order in which the donors would pin it, are −1.51 eV for B on Be (+), −1.38 eV for interstitial Na (+), −1.33 eV for interstitial Be (2+), −1.44 eV for Na on O (3+), −0.47 eV for the O vacancy (2+), −0.92 eV for the B₂O₅ vacancy (4+), −0.23 eV for interstitial B (3+), 0.17 eV for Be on Na (+), 0.94 eV for Be on O (4+), 0.73 eV for the B₂O₅ vacancy (3+, spin 1/2), 2.46 eV for Be on O (3+, spin 1/2), 1.81 eV for Na on O (2+, spin 1/2), 4.30 eV for B on O (4+, spin 1/2), 3.92 eV for B on O (3+), 3.03 eV for interstitial B (2+, spin 1/2), 3.61 eV for Be on O (2+), 2.18 eV for the O vacancy (+, spin 1/2), 4.65 eV for O on Be (2+, spin 1), 6.34 eV for B on O (2+, spin 1/2), 3.38 eV for Na on O (+), 3.56 eV for O on B (+), 4.82 eV for O on Na (+), 4.89 eV for O on Be (+, spin 1/2), 8.14 eV for B on O (+) and 8.37 eV for Be on O (+, spin 1/2). Where a defect costs more at a greater charge, by these energies it never takes that charge with the Fermi level in the gap. For a lower form of Be on O (4+) there is only a rough estimate from PBEsol, by which it would pin the Fermi level later. B on Be (+) has 4 O at 1.49 Å, where Be had 4 O at 1.64 Å.", "n-type limit: 0.61 eV, counted from the conduction-band bottom into the gap. With the Fermi level there, the Na vacancy (−) and Be on B (−) cost nothing. This is in the growth that favours n-type doping most, with chemical potentials, counted from the elements at 0 K, of −0.33 eV for Na, −1.36 eV for Be, −0.10 eV for B and −4.67 eV for O, in equilibrium with solid Na₄B₂O₅ from the Materials Project and solid B₆O from the Materials Project.", "In that growth, with the Fermi level at the conduction-band bottom, the formation energies, in the order in which the acceptors would pin it, are −0.61 eV for the Na vacancy (−), −0.61 eV for Be on B (−), −0.98 eV for interstitial O (2−), −0.41 eV for Na on Be (−), −0.52 eV for the Be vacancy (2−), 1.29 eV for O on Be (4−), 1.36 eV for O on Na (3−), 1.39 eV for the B vacancy (3−), 2.56 eV for O on Be (3−, spin 1/2), 1.96 eV for B on O (2−, spin 1/2), 3.31 eV for B on O (3−), 5.95 eV for O on B (5−), 2.71 eV for Na on O (2−, spin 1/2), 5.61 eV for O on B (4−, spin 1/2), 4.35 eV for Na on O (3−), 2.91 eV for O on Na (2−, spin 1/2), 3.19 eV for the B vacancy (2−, spin 1/2), 5.90 eV for O on B (3−), 4.37 eV for Be on O (2−), 2.26 eV for B on O (−), 9.09 eV for Be on O (4−), 2.35 eV for interstitial O (−, spin 1/2), 7.28 eV for Be on O (3−, spin 1/2), 2.45 eV for Na on O (−), 5.31 eV for O on Be (2−), 3.13 eV for the Be vacancy (−, spin 1/2), 8.02 eV for O on B (2−, spin 1/2), 4.73 eV for Be on O (−, spin 1/2), 6.41 eV for O on Na (−) and 8.91 eV for O on Be (−, spin 1/2). Where a defect costs more at a greater charge, by these energies it never takes that charge with the Fermi level in the gap. For a lower form of O on Be (4−), O on B (−) and a lower form of Be on O (4−) there is only a rough estimate from PBEsol, by which each would pin the Fermi level later. Around the Na vacancy (−), its 7 nearest O (at first 2.31 to 2.76 Å away) move about 0.1 Å outwards, and its 2 nearest B (at first 2.80 Å away) move about 0.05 Å outwards.", "HSE06 often falls short in a gap this wide. DD-RSH-CAM, a hybrid whose exact exchange follows the crystal's screening in r²SCAN, puts the band edges 9.6 eV apart, by our DFT code and without spin–orbit coupling. In oxides that is often 0.5 eV or more too wide. With its edges in place of HSE06's, the same defects would give an n-type limit of 1.40 eV. That can't be trusted across so large a difference, but the limits from HSE06 are probably too hopeful.", "The B₂O₅ vacancy (5+), O on Na (3+), O on Na (2+), O on Be (4+), O on Be (3+), O on B (3+) and O on B (2+) are left out, since each doesn't hold that charge here, and takes electrons from the valence band or from distant atoms. Whether a defect holds a charge was tested only in PBEsol or r²SCAN, so a state that is left out might be held with the Fermi level between r²SCAN's band edge and HSE06's."]}, "run_times": {"this_property": ["Our DFT code, r²SCAN single point (20 atoms, 42 k-points): 16 s on 4 vCPUs (Intel Xeon).", "Our DFT code, HSE06 single point with band energies (20 atoms, 30 k-points, bands at 2 k-points): 78 s on 16 vCPUs (Intel Xeon).", "Our DFT code, r²SCAN single point with band energies (20 atoms, 108 k-points, bands at 4 k-points): 22 s on 4 vCPUs (Intel Xeon).", "Our DFT code, r²SCAN DFPT Γ-point phonons, permittivity and Born charges with their ground state (20 atoms, 42 k-points, further k-points of its own for the field's response): 41 s on 16 vCPUs (Intel Xeon).", "pydefect, finite-size charge corrections, 202 runs: 1 to 3 s each on 4 vCPUs, summing to 6.5 min.", "Our DFT code, r²SCAN DFPT permittivity and Born charges with their ground state (20 atoms, 42 k-points, further k-points of its own for the field's response): 11 s on 16 vCPUs (AMD EPYC).", "Our DFT code, RPA@r²SCAN dielectric matrix at one q-point with its ground state (20 atoms, 3 k-points, 857 empty bands, 150 eV screening cutoff): 12 s on 16 vCPUs (Intel Xeon).", "Our DFT code, DD-RSH-CAM single point (20 atoms, 30 k-points): 29 s on 16 vCPUs (Intel Xeon).", "Our DFT code, DD-RSH-CAM's screened stand-in single point with band energies (20 atoms, 30 k-points, bands at 2 k-points): 47 s on 16 vCPUs (Intel Xeon).", "Its runs, timed or not, include those on the perfect crystal, and any on an element, but not those behind its hull of competing phases."]}}